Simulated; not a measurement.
{"formula": "Mg2Mn3VS8", "space_group": "C2/m", "property": "Bader charges", "method": {"name": "r²SCAN, with Bader's analysis of the density", "program": "our DFT code", "known_error": "In our tests on over 100 crystals, our DFT code's and VASP's mean charges of an element differed by 0.01 e in the median, and by about 0.3 e at most, in perchlorates, where our DFT code's match a calculation with all the electrons."}, "notes": ["Sites are numbered by element in the order of the structure's list, and are given only where an element's atoms differ by 0.05 e or more.", "A Bader charge is not an oxidation state: in a salt it's usually smaller, and in an alloy it also counts how the atoms share the space.", "Our own script averages the atoms' charges, and gives any maximum of the density on a bond between two like atoms of a non-metal or metalloid to those atoms.", "The remaining notes are on the crystal's structure and ground state.", "r²SCAN can choose the wrong magnetic order, or give one to a crystal that really has none."], "caution": "The crystal's structure or ground state is in some doubt; see the notes after the results.", "structure": {"cell": {"a": 13.082, "b": 7.029, "c": 6.986, "beta": 122.07}, "sites": [["Mg", "4i", 0.3711, 0, 0.1139], ["Mn", "2a", 0, 0, 0], ["Mn", "4f", 0.25, 0.25, 0.5], ["V", "2c", 0, 0, 0.5], ["S", "4i", 0.2237, 0, 0.7061], ["S", "4i", 0.2413, 0, 0.2664], ["S", "8j", 0.0093, 0.2322, 0.253]], "relaxed_in": "r²SCAN", "starting_structure": "a calculated one from the Materials Project"}, "values": {"mean_charges_e": {"Mg": 1.68, "Mn": 1.36, "V": 1.6, "S": -1.13}, "charges_of_unlike_sites_e": {"S1": -1.12, "S2": -1.1, "S3": -1.15}, "mean_basin_volumes_Å3": {"Mg": 6.5, "Mn": 10.3, "V": 9.7, "S": 27.3}}, "ground_state": {"method": "r²SCAN", "program": "our DFT code", "energy_above_hull_meV_per_atom": 54, "magnetic_order": "ferrimagnetic"}, "notes_on_the_results": {"notes": ["The remaining notes are on the crystal's structure and ground state.", "The crystal's relaxation began in space group R-3m with 14 atoms in the primitive cell, and didn't keep that symmetry.", "Against the structure on which the magnetic orders were first compared, the lowest one's relaxation strains the crystal by up to 7.6% and shifts atoms by up to 0.14 Å.", "Calculated moments can open a gap as narrow as this crystal's in one that is really a metal, as r²SCAN's do in TaSe₂, though a real gap may also be wider."]}, "run_times": {"this_property": ["Our DFT code, r²SCAN single point with Bader charges (14 atoms, 144 k-points, spin-polarised): 30 s on 16 vCPUs (AMD EPYC)."]}}